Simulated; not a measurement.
{"formula": "K3VTe4", "space_group": "I-43m", "property": "spin–orbit splittings at the band edges", "method": {"name": "r²SCAN with spin–orbit coupling", "program": "dft", "known_error": "In our tests on 11 semiconductors with no atom heavier than tellurium, r²SCAN's split-off energies were typically 5% under the measured ones (in Carrier and Wei, arXiv:cond-mat/0403409), while its gaps are usually too narrow, and its spin splittings have had only one test against measurement (Sakano et al., arXiv:1205.3005)."}, "notes": ["The bands, and so the gap, were made self-consistent with spin–orbit coupling, with no atom moved.", "Coordinates of k are in the reciprocal axes of the conventional cell.", "The remaining notes are on the crystal's structure and ground state.", "Without spin–orbit coupling, a narrow gap in r²SCAN+rVV10 of a compound of Sb, Te, Hg or Tl can be too wide as well as too narrow.", "With spin–orbit coupling a gap in r²SCAN+rVV10 is usually too narrow, so it needn't be nearer the real one than the gap without."], "structure": {"cell": {"a": 8.365}, "sites": [["K", "6b", 0, 0.5, 0.5], ["V", "2a", 0, 0, 0], ["Te", "8c", 0.1736, 0.1736, 0.1736]], "relaxed_in": "r²SCAN+rVV10", "starting_structure": "a calculated one, made by putting other elements into a structure from the Materials Project or the Crystallography Open Database and relaxing it with the learned potential PET-OMat"}, "values": {"r²SCAN_gap_without_the_coupling_eV": 0.73, "r²SCAN_gap_with_the_coupling_eV": 0.59, "valence_top_at": "near k = (0.99, 0.01, 0)", "conduction_bottom_at": "near k = (0.99, 0.01, 0)", "valence_split_off_energy_eV": 0.42, "valence_spin_splitting_meV": 1, "conduction_spin_splitting_meV": 1}, "ground_state": {"method": "r²SCAN+rVV10", "program": "dft", "energy_above_hull_meV_per_atom": 51, "magnetic_order": "none"}, "notes_on_the_results": {"notes": ["Without the coupling, the valence edge at H is a threefold level. With it, the edge there is fourfold, counting spins, and a twofold level lies 424 meV lower, which is the split-off energy.", "Without the coupling, the conduction edge isn't a threefold level that lies clear of the other bands, so it gets no split-off energy.", "Spins at the valence edge: the band's two branches lie 1.3 meV apart. The edge lies 0.011 Å⁻¹ from H, where time reversal makes them meet, and 1.4 meV higher than the band there. That is more than the splitting, so the edge has been moved by something else, and no linear coefficient describes it.", "Spins at the conduction edge: the band's two branches lie 1.0 meV apart. The edge lies 0.011 Å⁻¹ from H, where time reversal makes them meet, and under 1 meV lower than the band there. At H the level is fourfold, or nearly, so no one linear coefficient describes it.", "The remaining notes are on the crystal's structure and ground state.", "Another structure of this formula, one from Alexandria in space group Pnma, lies 34 meV per atom below the crystal."]}, "run_times": {"this_property": ["r²SCAN single point, 2 runs (8 atoms): 12 s (32 k-points) and 21 s (5×5×5 k-mesh) on 4 vCPUs (Intel Xeon).", "r²SCAN single point with band energies, 2 runs (8 atoms, 5×5×5 k-mesh): 15 s (bands at 2 k-points) and 33 s (bands at 30 k-points) on 4 vCPUs (Intel Xeon).", "r²SCAN+SOC single point with band energies (8 atoms, 4×4×4 k-mesh, with a search for the band edges over many further k-points): 28 s on 16 vCPUs (Intel Xeon).", "Together these used 13 vCPU-minutes."]}}